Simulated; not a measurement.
{"step": "Al(C2H5)(Cp)* → Al(Cp)* + C2H5*", "abbreviations": {"Cp": "cyclopentadienyl, C5H5"}, "face": "Ni₂Al₃(10-11)", "about": "Part of a network of reactions for the thermal atomic layer deposition of Ni2Al3 on itself. The slab was cut from the crystal at rev-vdW-DF2's lattice (a = 4.023, c = 4.895 Å), and is 8.5 Å thick, with its lowest 56% of atoms held and Al outermost. In rev-vdW-DF2 it had the lowest surface energy of 27 endings of 9 low-index faces that aren't polar, each in its smallest cell, at chemical potentials midway between those of the film's equilibria with its two neighbouring solids. In rev-vdW-DF2's tests of this slab with Cl, CO and an adatom, a finer k-mesh than the energies' moved an energy of adsorption by up to 0.01 eV (0.9%), a wider cell (where the site was the same) by 0.01 eV (0.9%), and more held layers by 0.04 eV (2.9%), where the percentages are of those energies' mean size.", "method": "Plane-wave PAW DFT in our DFT code. rev-vdW-DF2 made the structures and vibrations, from starts that learned potentials proposed, and r²SCAN+rVV10, optB88-vdW and RPBE are single points on those structures. optB88-vdW is close kin to rev-vdW-DF2, so their agreement shows little, and RPBE has no dispersion, so it binds large fragments too weakly. A star marks what is adsorbed. Each fragment is alone in its cell on a clean face, where a film that grows is crowded and rough. Energies are electronic, with no zero-point energy unless they say so. The slab is Al60Ni30, with its lowest 50 atoms held, in a cell of 1.21 nm² by 27.5 Å, with a dipole correction. Its k-mesh is 2×2 shifted for structures and 3×3 for energies, which are extrapolated from a Gaussian smearing of 0.2 eV. Each energy had a search for lower electronic states. rev-vdW-DF2's also tested for a magnet, and the other methods have spin only where it found one. Wavenumbers are with the slab held still, so by the reduced mass the stretch of a bond to one of its atoms is too low, by up to about half where that atom is much the lighter. Reactants and products are each at their lowest found, and apart, from runs that aren't among those timed here. Atoms count as bonded within 1.22 times the sum of their covalent radii plus 0.1 Å, and hollows of different stacking aren't told apart.", "search": "The learned potential PET-MAD began 18 scans and 40 guesses with the bonds half made, and refined the lowest, which it also tried at 24 other places. Another learned potential climbed from 32 copies of the lowest tops. A second search began from a low pose of Al(C2H5)(Cp)* that DFT had relaxed, and DFT also tried pulling that apart. DFT tried 4 of the lowest paths, and a lower one may exist. Moves between sites and conformers are taken to be faster than the step. One calculator jumped between all these structures, which is the likely cause of any warning on its trajectory's energy.", "known_errors": ["Against 15 barriers of small molecules on Ru, Rh, Ir and NiAl, derived from measurements (three are those of functionals that match molecular beams, one of them RPBE), the mean absolute error was 0.41 eV (46% of the mean size) in rev-vdW-DF2, 0.50 (55%) in r²SCAN+rVV10, 0.35 (39%) in optB88-vdW and 0.16 (18%) in RPBE. On average rev-vdW-DF2 put the 7 from the gas 0.56 eV (77%) too low, the 5 splittings on the surface 0.29 eV (31%) too low and the 3 recombinations 0.28 eV (22%) too high. In rev-vdW-DF2, 29 differences between them of over 0.2 eV (0.87 on average) were 58% off, and 86% had the right sign. So rev-vdW-DF2 missed our pass mark (0.2 eV and 25%, with differences under 50% off and 85% right in sign). RPBE met it. Trends between faces are barely tested. No measured case had a halogen, a precursor or a large ligand, or was on Mo or a silicide.", "In all 26 whole reactions that were checked against tabulated enthalpies (of metal halides, carbonyls and RuO₄), all four methods put the way from the gaseous precursor to the film too far uphill, by a mean 1.6 to 1.9 eV a molecule (47% to 57% of the mean size). Their spread doesn't show this error, and how it's shared among the steps is unknown.", "A random 162 steps were searched again on PET-MAD alone, about three times as hard and from another seed. In rev-vdW-DF2 its top was over 0.1 eV lower (about 14% of a typical barrier) in 24, and that much higher in 11. Only 10 of the lower ones were converged saddles that lead to the products, and those were at most 0.5 eV lower.", "As a test of the program alone, VASP made r²SCAN+rVV10 single points on the same structures for 1099 steps of smaller fragments without spin. Its barriers differed from our DFT code's by a mean 0.004 eV (0.6% of their mean size), and by at most 0.03."], "outcome": "The top is a saddle that was converged on DFT's forces, with a negative curvature along its mode. DFT relaxations from its two sides gave the structures before and after it. Those could stop at 0.05 eV/Å, so either may be a shelf and no true minimum.", "top_above_the_reactants_eV": {"rev-vdW-DF2": 0.7, "r²SCAN+rVV10": 0.7, "optB88-vdW": 0.72, "RPBE": 0.77, "range": "0.07 eV, 10% of their mean size (0.02 eV without RPBE)"}, "reaction_energy_eV": {"rev-vdW-DF2": -0.1, "r²SCAN+rVV10": -0.08, "optB88-vdW": -0.09, "RPBE": -0.62, "range": "0.54 eV, 243% of their mean size (0.02 eV without RPBE)", "signs": "agree"}, "rates": {"about": "By transition-state theory, at kT/h over the highest in free energy of the top and the two sides, with no tunnelling, diffusion or count of equivalent paths. Where two fragments meet, a constant is per site, and is to be multiplied by both coverages. The adsorbate's atoms vibrate harmonically on a rigid slab, with imaginary modes and those under 50 cm⁻¹ raised to that, which understates the entropy of what is loosely bound.", "°C": [200, 300, 400], "forward": {"rev-vdW-DF2_zero_point_change_to_the_top_eV": -0.06, "rev-vdW-DF2_prefactor_over_the_top_at_300_°C_per_s": "3.2e+12", "log10_rate_constant_per_s": {"rev-vdW-DF2": [5.7, 6.9, 7.8], "r²SCAN+rVV10": [5.7, 6.9, 7.8], "optB88-vdW": [5.5, 6.7, 7.6], "RPBE": [4.9, 6.3, 7.2], "range": [0.8, 0.6, 0.6], "range_without_RPBE": [0.2, 0.2, 0.2]}}, "backward": {"rev-vdW-DF2_zero_point_change_to_the_top_eV": -0.1, "rev-vdW-DF2_prefactor_over_the_top_at_300_°C_per_s": "9.1e+10", "log10_rate_constant_per_s": {"rev-vdW-DF2": [3.5, 4.8, 5.7], "r²SCAN+rVV10": [3.8, 5.0, 5.9], "optB88-vdW": [3.4, 4.7, 5.7], "RPBE": [-2.7, -0.3, 1.3], "range": [6.5, 5.3, 4.6], "range_without_RPBE": [0.4, 0.3, 0.2]}}}, "in_rev-vdW-DF2": {"apart": {"Al(C2H5)(Cp)*": "Al to 4 Al; C to 1 Al (×3)", "Al(Cp)*": "Al to 4 Al", "C2H5*": "C to 1 Al"}, "along_the_path": {"before": {"eV_against_the_top_on_the_structures_mesh": -0.4, "parting_Al1–C2_Å": 2.29, "bonded": "Al to 4 Al; C to 1 Al (×3)"}, "top": {"eV_against_the_top_on_the_structures_mesh": 0.0, "parting_Al1–C2_Å": 3.54, "bonded": "Al to 4 Al; C to 2 Al; C to 1 Al (×2)"}, "after": {"eV_against_the_top_on_the_structures_mesh": -0.55, "parting_Al1–C2_Å": 4.29, "bonded": "Al to 4 Al; C to 1 Al (×3)"}}, "at_the_top": {"bonds_to_the_slab_Å": {"Al1–Al(s)": [2.58, 2.6, 2.7, 2.78], "C2–Al(s)": [2.26, 2.28], "C15–Al(s)": [2.22], "C17–Al(s)": [2.08]}, "own_bonds_Å": {"C2–C5": 1.53, "C9–C11": 1.36, "Al1–C13": 2.0, "C11–C13": 1.48, "Al1–C15": 2.38, "C13–C15": 1.53, "C9–C17": 1.49, "C15–C17": 1.54}, "bader_charge_e": "not given, as its basins were doubtful", "work_function_eV": {"clean": 3.87, "with_it": 3.64}, "largest_move_of_a_slab_atom_Å": 0.54, "wavenumbers_cm-1": "74i 67 75 103 115 145 154 167 202 230 235 254 280 292 351 393 540 613 708 717 785 787 836 867 879 894 927 943 948 986 995 1018 1089 1123 1140 1161 1183 1217 1327 1352 1362 1416 1424 1509 2748 2831 2852 2884 2947 2963 2977 2987 3058 3091", "structure_Å": "Al1 0.00 0.00 1.87; C2 0.79 3.44 2.03; H3 1.69 2.94 2.45; H4 1.15 4.50 2.11; C5 -0.42 3.27 2.94; H6 -0.43 2.28 3.43; H7 -1.38 3.34 2.39; H8 -0.46 4.03 3.74; C9 -3.47 -0.72 2.86; H10 -4.52 -0.42 2.90; C11 -2.47 -0.06 3.50; H12 -2.60 0.85 4.09; C13 -1.17 -0.73 3.32; H14 -0.62 -1.01 4.23; C15 -1.46 -1.83 2.29; H16 -0.93 -2.78 2.49; C17 -2.99 -1.94 2.16; H18 -3.36 -2.86 2.65; Al(s) -1.55 1.08 -0.06; Al(s) 1.73 -0.90 0.14; Al(s) 1.02 2.04 0.27; Al(s) -0.96 -1.65 0.14; Al(s) 0.43 4.60 0.11; Al(s) -3.71 -2.24 0.24"}}, "doubts": ["Some of these results are doubtful; see the notes after them."], "notes_on_the_results": {"doubts": ["Al(C2H5)(Cp)* has a ring that lies on the slab, and holds its Al by only one carbon, so it's well on the way to splitting."]}, "run_times": ["a search for a fragment's poses with the learned potential PET-MAD (108 atoms): 1,273 s on 16 vCPUs (AMD EPYC).", "a search for a step's saddles with the learned potential PET-MAD, 2 runs (108 atoms): 2,177 to 5,990 s each on 16 vCPUs (AMD EPYC).", "rev-vdW-DF2 search for a saddle and its ends in our DFT code, with the learned potential PET-MAD choosing the steps, 4 runs (108 atoms): 434 to 1,214 s each on 16 vCPUs (AMD EPYC, Intel Xeon).", "rev-vdW-DF2 relaxation of a slab in our DFT code (90 atoms): 31 s on 16 vCPUs (AMD EPYC).", "rev-vdW-DF2 single point on a slab in our DFT code, with a search for lower electronic states, 3 runs (90 to 108 atoms): 22 to 587 s each on 16 vCPUs (AMD EPYC, Intel Xeon).", "r²SCAN+rVV10 single point on a slab in our DFT code, with a search for lower electronic states, 2 runs (90 to 108 atoms): 209 to 247 s each on 16 vCPUs (Intel Xeon).", "optB88-vdW single point on a slab in our DFT code, with a search for lower electronic states, 2 runs (90 to 108 atoms): 60 to 123 s each on 16 vCPUs (Intel Xeon).", "RPBE single point on a slab in our DFT code, with a search for lower electronic states, 2 runs (90 to 108 atoms): 91 to 205 s each on 16 vCPUs (Intel Xeon).", "searches for saddles and their ends with a learned potential, and not DFT (108 atoms): 37 s on one shared H100.", "rev-vdW-DF2 force constants of an adsorbate by finite differences in our DFT code, 3 runs (108 atoms): 804 to 1,813 s each on 16 vCPUs (AMD EPYC, Intel Xeon)."]}